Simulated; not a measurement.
{"formula": "CaFeSbO5", "space_group": "C2/c", "property": "Bader charges", "method": {"name": "r²SCAN+U (U = 2.5 eV on Fe), with Bader's analysis of the density", "program": "our DFT code", "known_error": "In our tests on over 100 crystals, our DFT code's and VASP's mean charges of an element differed by 0.01 e in the median, and by about 0.3 e at most, in perchlorates, where our DFT code's match a calculation with all the electrons."}, "notes": ["A Bader charge is not an oxidation state: in a salt it's usually smaller, and in an alloy it also counts how the atoms share the space.", "Our own script averages the atoms' charges, and gives any maximum of the density on a bond between two like atoms of a non-metal or metalloid to those atoms.", "The values leave out spin–orbit coupling.", "The remaining notes are on the crystal's structure and ground state.", "In our tests on oxides, the gap in r²SCAN with a U missed measured ones by 0.5 eV on average, and was about as often too wide as too narrow.", "r²SCAN+U can choose the wrong magnetic order, or give one to a crystal that really has none."], "structure": {"cell": {"a": 6.744, "b": 9.213, "c": 7.348, "beta": 113.82}, "sites": [["Ca", "4e", 0, 0.3315, 0.25], ["Fe", "4e", 0, 0.6838, 0.25], ["Sb", "4a", 0, 0, 0], ["O", "4e", 0, 0.078, 0.25], ["O", "8f", 0.106, 0.1984, 0.6019], ["O", "8f", 0.1929, 0.4495, 0.9229]], "relaxed_in": "r²SCAN+U (U = 2.5 eV on Fe)", "starting_structure": "a calculated one from the Alexandria database"}, "values": {"mean_charges_e": {"Ca": 1.65, "Fe": 1.84, "Sb": 3.11, "O": -1.32}, "mean_basin_volumes_Å3": {"Ca": 12.6, "Fe": 9.6, "Sb": 8.8, "O": 14.7}}, "ground_state": {"method": "r²SCAN+U", "program": "our DFT code", "energy_above_hull_meV_per_atom": 42, "magnetic_order": "antiferromagnetic"}, "run_times": {"this_property": ["Our DFT code, r²SCAN+U single point with Bader charges (32 atoms, 96 k-points, spin-polarised): 50 s on 16 vCPUs (AMD EPYC)."]}}